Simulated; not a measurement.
{"formula": "SmBiW2O9", "space_group": "Pnma", "property": "relaxed structure and ground state", "method": {"name": "B3LYP", "program": "our DFT code", "in_general": "The crystal is relaxed with density functional theory in our DFT code, a plane-wave PAW code, using B3LYP, a hybrid functional that was fitted to molecules, with a fifth of exact exchange, with spin. DFT starts from a learned potential's guess (PET-MAD or PET-OMat) where that lies near the starting structure, and from the starting structure too where the guess goes far. A few collinear magnetic orders are tried wherever a moment survives, and the relaxation keeps the starting symmetry unless such an order lowers it. All this is at 0 K, for perfectly ordered crystals, without zero-point energy, spin–orbit coupling, a Hubbard U or long-range dispersion forces. Here r²SCAN relaxes each crystal first and searches its magnetic orders. B3LYP then relaxes it again on a coarser k-mesh, and its energy is corrected to the usual mesh by the change that r²SCAN shows between the two. In HSE06, where we tested it, that leaves an error of about 2 meV per atom in an insulator, and up to 20 in a metal. Where both functionals give a crystal no moments and a gap of over 0.15 eV, and r²SCAN shows that the coarser mesh displaces its structure, that is corrected in the same way.", "caveats": ["Sm's empty 4f level may really lie below the conduction band, and narrow the gap.", "Holding 4f in the core can leave false steps in formation energy against La and Lu, which keep it in the valence. We haven't measured them in B3LYP. A frozen 4f shell overstates the lanthanides' contraction. In our r²SCAN tests against measured cells, insulators' volumes were typically 2% too large with Pr or Nd and 1 to 2% too small with Dy to Tm, against 0.5% too large with Y, La or Lu.", "Spin–orbit coupling, which is left out, may narrow this gap. In our tests on 266 insulators with bismuth, pooled over methods from PBE and r²SCAN to hybrids and G₀W₀, it took 0.45 eV off the gap in the median, and up to 1.7.", "Our PAW files hold the 4f electrons of Sm in the core, as those of a trivalent ion, so its 4f moments and levels are left out unless a method treats that shell by name."]}, "notes": ["Sm is calculated as trivalent, with its 4f electrons held in the core, so their moment and levels are left out. Its PAW file is pslibrary's, regenerated by Quantum ESPRESSO 7.5's atomic code with an added f projector that was set by agreement with VASP."], "structure": {"cell": {"a": 32.879, "b": 5.742, "c": 4.044}, "sites": [["Sm", "4c", 0.1673, 0.25, 0.2254], ["Bi", "4c", 0.026, 0.25, 0.808], ["W", "4c", 0.2934, 0.25, 0.2903], ["W", "4c", 0.4208, 0.25, 0.7874], ["O", "4c", 0.2403, 0.25, 0.2177], ["O", "4c", 0.2972, 0.25, 0.7294], ["O", "4c", 0.4264, 0.25, 0.2262], ["O", "8d", 0.0293, 0.5253, 0.2239], ["O", "8d", 0.1122, 0.507, 0.2257], ["O", "8d", 0.1799, 0.0223, 0.7202]], "relaxed_in": "B3LYP", "starting_structure": "a measured one from the Crystallography Open Database", "before_relaxation": {"space_group": "Pnma", "cell": {"a": 32.38, "b": 5.664, "c": 3.996}, "sites": [["Sm", "4c", 0.1665, 0.25, 0.236], ["Bi", "4c", 0.0275, 0.25, 0.7956], ["W", "4c", 0.294, 0.25, 0.3001], ["W", "4c", 0.4223, 0.25, 0.7982], ["O", "4c", 0.241, 0.25, 0.225], ["O", "4c", 0.2981, 0.25, 0.74], ["O", "4c", 0.4281, 0.25, 0.238], ["O", "8d", 0.028, 0.5203, 0.2371], ["O", "8d", 0.111, 0.5039, 0.24], ["O", "8d", 0.1787, 0.024, 0.733]]}}, "values": {"volume_Å3_per_atom": 14.68, "density_g_per_cm3": 7.58, "formation_energy_eV_per_atom": -2.498, "band_gap_eV": 4.65, "least_direct_gap_eV": 4.74, "magnetic_order_without_4f_moments": "none"}, "measured": ["Measured at an unlisted temperature: a = 32.380 Å, b = 5.664 Å and c = 3.996 Å (Li et al., Dalton Transactions, 2011; COD 7016237). The relaxed volume is 4.2% larger. In the measured cell, the relaxed fractional coordinates put every atom within 0.08 Å of its measured place."], "notes_on_the_results": {"notes": ["Relaxed SmBiW₂O₉: space group Pnma, 52 atoms in the primitive cell, 14.68 Å³ per atom, 7.58 g/cm³", "Neighbours: Sm has 7 O at 2.34 to 2.46 Å [2 more O at 3.10 Å]. Bi has 6 O (2 at 2.23, 2 at 2.31 and 2 at 2.84 Å) [2 more O at 3.29 Å]. W1 has 5 O (4 at 1.77 to 1.82 and 1 at 2.27 Å) [WO₅ trigonal bipyramid]. W2 has 6 O (3 at 1.78 to 1.79 and 3 at 2.10 to 2.28 Å) [WO₆ octahedron, uneven bonds, angles 76 to 103°]. O1 and O5 have 1 W at 1.77 to 1.79 Å and 1 Sm at 2.34 to 2.40 Å. O2 and O3 have 2 W (1 at 1.78 and 1 at 2.27 to 2.28 Å) (169 to 173° apart). O4 has 1 W at 2.10 Å and 3 Bi (1 at 2.23, 1 at 2.31 and 1 at 2.84 Å). O6 has 1 W at 1.82 Å and 2 Sm at 2.43 and 2.46 Å. The shortest Bi–W distance is 3.48 Å, Sm–W 3.61 Å and Bi–Bi 3.68 Å.", "DFT ends in this structure both from the starting structure and from a learned potential's guess. Those two relaxations were in r²SCAN, from whose result B3LYP went on.", "Formation energy: −2.498 eV per atom, from rhombohedral Sm (space group R-3m), rhombohedral Bi (space group R-3m), bcc W (space group Im-3m) and O₂ molecules.", "Holding 4f in the core can leave false steps in formation energy against La and Lu, which keep it in the valence. We haven't measured them in B3LYP. A frozen 4f shell overstates the lanthanides' contraction. In our r²SCAN tests against measured cells, insulators' volumes were typically 2% too large with Pr or Nd and 1 to 2% too small with Dy to Tm, against 0.5% too large with Y, La or Lu. Sm's empty 4f level may really lie below the conduction band, and narrow the gap.", "Magnetism: no moments. Sm's 4f moment is left out, since its 4f electrons are held in the core.", "r²SCAN had relaxed the crystal to 14.17 Å³ per atom.", "Band gap (B3LYP): 4.65 eV, indirect, from a point near k = (0.5, 0.3, 0.5) to a point near k = (0, 0, 0.4). The least direct gap is 4.74 eV, at a point near k = (0, 0, 0.44). Spin–orbit coupling, which is left out, may narrow this gap. In our tests on 266 insulators with bismuth, pooled over methods from PBE and r²SCAN to hybrids and G₀W₀, it took 0.45 eV off the gap in the median, and up to 1.7. On this structure r²SCAN's gap is 3.43 eV, and its least direct gap is 3.53 eV. Here k is in the reciprocal axes of the conventional cell."]}, "run_times": {"this_calculation": ["The learned potential PET-OMat, first guess at the structure, which DFT may not use (52 atoms): 18 s on 4 vCPUs (AMD EPYC).", "Our DFT code, r²SCAN single point, 4 runs (52 atoms): from 19 s (20 k-points, spin-polarised) to 25 s (56 k-points) on 16 vCPUs, summing to 86 s.", "Our DFT code, r²SCAN single point (52 atoms, 12 k-points): 22 s on 4 vCPUs (Intel Xeon).", "Our DFT code, r²SCAN relaxation, 2 runs (52 atoms): 25 s (20 k-points, 8 steps) and 30 s (18 k-points, 7 steps) on 16 vCPUs.", "Our DFT code, B3LYP relaxation (52 atoms, 12 k-points, 9 steps): 22 min on 32 vCPUs (Intel Xeon).", "Our DFT code, r²SCAN single point with band energies, 3 runs (52 atoms, 20 k-points): from 27 s (bands at 25 k-points) to 45 s (bands at 50 k-points) on 16 vCPUs (AMD EPYC), summing to 1.7 min.", "Our DFT code, B3LYP single point with band energies (52 atoms, 18 k-points, bands at 6 k-points): 5.4 min on 32 vCPUs (AMD EPYC).", "Together these used 16 vCPU-hours."]}}